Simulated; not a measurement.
{"formula": "Al2SnO(BO3)2", "space_group": "R32", "property": "refractive index and optical absorption", "method": {"name": "r²SCAN by independent particles, moved to HSE06's gap, without excitons, local fields, phonons or spin–orbit coupling", "program": "dft", "known_error": "In our tests on 54 crystals with direct gaps over 1.2 eV, it missed the refractive index measured below the gap by 3% on average, while Abbe numbers were about a quarter too high, and absorption near the edge was often only half the measured."}, "notes": ["Coordinates of k are in the reciprocal axes of the conventional cell.", "The remaining notes are on the crystal's structure and ground state.", "The gap in r²SCAN is typically 20 to 30% too narrow, by our tests."], "values": {"refractive_index_at_long_wavelengths": 1.71, "electronic_permittivity": 2.92, "refractive_index_at_589_nm": 1.74, "refractive_index_at_589_nm_by_polarisation": {"across c": 1.76, "along c": 1.7}, "birefringence_at_long_wavelengths": 0.057, "birefringence_at_589_nm": 0.067, "abbe_number": 29, "onset_of_direct_absorption_at_1_per_μm_eV": 5.18, "onset_above_band_gap_eV": 0.12, "onset_of_direct_absorption_at_10_per_μm_eV": 5.18, "direct_absorption_at_589_nm_per_μm": 0, "efficiency_of_an_ideal_solar_cell_0.5_μm_thick_by_direct_absorption_percent": 0.0}, "structure": {"cell": {"a": 4.888, "c": 24.153}, "sites": [["Al", "6c", 0, 0, 0.4305], ["Sn", "3a", 0, 0, 0], ["B", "6c", 0, 0, 0.2648], ["O", "3b", 0, 0, 0.5], ["O", "18f", 0.0306, 0.6147, 0.9335]], "relaxed_in": "r²SCAN", "starting_structure": "a calculated one from the Open Quantum Materials Database"}, "ground_state": {"method": "r²SCAN", "program": "dft", "energy_above_hull_meV_per_atom": 118, "magnetic_order": "none"}, "notes_on_the_results": {"notes": ["Every transition is moved up by 0.78 eV, which makes the least direct gap 5.18 eV, as in HSE06. The band gap in HSE06 is 5.06 eV, and without phonons nothing is absorbed between the two.", "The transition across r²SCAN's least direct gap, at the zone-boundary point k = (0.5, 0, 0.5), is allowed: its Kane energy 2|p|²/m is 1.46 eV, as a mean over polarisations (2.2 across c and 0.00 along c).", "Some polarisation reaches 1 per μm at 5.18 eV, and at 5.60 eV all of them do, a spread of 0.42 eV. By axis, it is first reached at 5.18 eV across c and 5.60 eV along c.", "Up to 12 eV, the mean ε₂, smoothed by 0.1 eV, has 6 peaks, of which the lowest in energy and the most prominent are 4.4 at 5.3 eV, 2.7 at 5.9 eV, 3.6 at 8.6 eV and 2.7 at 10.3 eV.", "Spin–orbit coupling, which is left out, narrows the band gap by 0.06 eV, but hardly changes the least direct one.", "The onsets share the error of HSE06's gap. In our tests on crystals other than halides to which it gave 4 to 6 eV, HSE06 missed 14 measured band gaps by 0.4 eV on average, nearly always too narrow, and 28 edges of absorption by as much, either way."]}, "run_times": {"this_property": ["HSE06 single point with band energies (12 atoms, 32 k-points, bands at 1 k-point): 14 s on 16 vCPUs (AMD EPYC).", "r²SCAN single point with independent-particle optics, 2 runs (12 atoms, 108 k-points): 11 s (1 k-point for the optics, 22 empty bands) and 5.5 min (37 empty bands, k·p interpolation between the k-points) on 4 vCPUs (AMD EPYC).", "Together these used 27 vCPU-minutes."]}}